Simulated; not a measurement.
{"formula": "SiO2", "space_group": "C222_1", "property": "Seebeck coefficient against doping and temperature", "of": {"carriers": "electrons"}, "method": {"name": "Boltzmann equation at a constant relaxation time, on r²SCAN's bands with spin–orbit coupling", "program": "The DFT code and BoltzTraP2 26.3.1", "known_error": "In our only tests with gaps over 1 eV in r²SCAN, on three oxides and TiCoSb, whose gaps reach 2.2 eV, it fell short of all 14 measured coefficients, typically by a third. Our checks add no k-points between the lines that a note describes, so a value can occasionally be off by several times what they show, above all where many bands cross near an edge, as in a supercell."}, "notes": ["Each mass is that of one parabolic band with as many electrons and the same conductivity or Seebeck coefficient.", "The values without an axis are for grains of all orientations side by side.", "While one sign of carrier conducts, the coefficient depends on how the relaxation time changes with energy, and not on its length. The second set of values has scattering in proportion to the density of states, which in doped crystals missed measurements by more, nearly always falling short, and sometimes had the wrong sign.", "The highest power factor is sought among the dopings of 10¹⁷ to 10²¹ per cm³ that give the coefficient the carriers' own sign, and leave the Fermi level within 0.5 eV of the gap.", "Doping only moves the Fermi level in the static crystal's bands, which is crude at 10²¹ per cm³. Phonon drag and polarons are left out, and whether the crystal can be so doped or so heated isn't calculated.", "The remaining notes are on the crystal's structure and ground state.", "The gap in r²SCAN is typically 20 to 30% too narrow, by our tests."], "caution": "The crystal's structure or ground state is in some doubt; see the notes after the results.", "structure": {"cell": {"a": 4.933, "b": 8.82, "c": 8.209}, "sites": [["Si", "8c", 0.0906, 0.1639, 0.4372], ["O", "4a", 0.809, 0, 0], ["O", "4b", 0, 0.1542, 0.25], ["O", "8c", 0.161, 0.2181, 0.9515]], "relaxed_in": "r²SCAN", "starting_structure": "a calculated one from the Materials Project"}, "values": {"net_doping_per_cm3": [1e+18, 1e+19, 1e+20, 1e+21], "seebeck_coefficient_microvolt_per_K": {"300 K": [-417, -225, -75, null], "600 K": [-507, -311, -134, null], "900 K": [-560, -363, -177, null]}, "seebeck_coefficient_with_scattering_by_density_of_states_microvolt_per_K": {"300 K": [-373, -185, -51, null], "600 K": [-461, -267, -98, null], "900 K": [-513, -317, -136, null]}, "seebeck_coefficient_by_axis_microvolt_per_K": {"a": {"300 K": [-417, -225, -75, null], "600 K": [-507, -311, -134, null], "900 K": [-560, -363, -177, null]}, "b": {"300 K": [-417, -225, -75, null], "600 K": [-507, -311, -134, null], "900 K": [-560, -363, -177, null]}, "c": {"300 K": [null, null, -75, null], "600 K": [-507, -311, -134, null], "900 K": [-560, -363, -177, null]}}, "conductivity_over_relaxation_time_1e18_per_ohm_m_s": {"300 K": [0.05, 0.5, 4.9, null], "600 K": [0.05, 0.49, 4.9, null], "900 K": [0.049, 0.49, 4.8, null]}, "conductivity_over_relaxation_time_by_axis_1e18_per_ohm_m_s": {"a": {"300 K": [0.051, 0.51, 5.0, null], "600 K": [0.05, 0.5, 4.9, null], "900 K": [0.049, 0.49, 4.8, null]}, "b": {"300 K": [0.051, 0.5, 4.9, null], "600 K": [0.05, 0.5, 4.9, null], "900 K": [0.049, 0.49, 4.8, null]}, "c": {"300 K": [null, null, 4.9, null], "600 K": [0.049, 0.49, 4.8, null], "900 K": [0.048, 0.48, 4.8, null]}}, "fermi_level_above_the_conduction_band_bottom_eV": {"300 K": [-0.06, 0.01, 0.14, null], "600 K": [-0.18, -0.05, 0.12, null], "900 K": [-0.31, -0.13, 0.09, null]}, "conductivity_mass_in_electron_masses": {"300 K": [0.56, 0.56, 0.57, null], "600 K": [0.57, 0.57, 0.58, null], "900 K": [0.58, 0.58, 0.59, null]}, "seebeck_mass_in_electron_masses": {"300 K": [0.55, 0.55, 0.56, null], "600 K": [0.56, 0.56, 0.56, null], "900 K": [0.56, 0.56, 0.56, null]}, "highest_power_factor_over_relaxation_time_1e10_W_per_m_K2_s": {"300 K": 3.1, "600 K": 8.7, "900 K": 16}, "doping_at_that_power_factor_per_cm3": {"300 K": 4e+19, "600 K": 1e+20, "900 K": 2e+20}, "seebeck_coefficient_at_that_power_factor_microvolt_per_K": {"300 K": -130, "600 K": -131, "900 K": -132}, "gap_of_these_bands_eV": 6.33}, "ground_state": {"method": "r²SCAN", "program": "dft", "energy_above_hull_meV_per_atom": 9, "magnetic_order": "none"}, "notes_on_the_results": {"notes": ["The bands have a gap of 6.33 eV, against a gap of 6.33 eV without spin–orbit coupling.", "Within 0.3 eV of their bottom, the conduction bands have minima at Γ (one valley).", "The sums count the calculated bands' states within 1.2 eV of the band edges, with BoltzTraP2's limit on the Fermi function's argument (fd._FD_XMAX) set to 60. For the second set, our script finds the mean squared velocity at each energy in bins of 0.005 meV, on up to eight randomly shifted k-meshes.", "BoltzTraP2 interpolated the bands from 853 k-points that symmetry leaves distinct, and misses further points near the edges by about 1 meV. The crystal's lattice planes lie up to 8.2 Å apart, so each k-point near a band edge was put on a line of 16 across the zone, at right angles to those planes. As a check, the sums were repeated with lines of half as many, and with a Fourier series that is smoother from one line to the next, each time with other random shifts. That changes the given tables of Seebeck coefficients and conductivities by 5% or less, with a coefficient's size taken as at least 86 μV/K and at most 500. Any that it changes by over 5%, or doesn't give, is null, as is an axis's coefficient wherever its conductivity is. So is any mass or power factor that rests on one, or itself changes by over 10%, or whose best doping isn't settled.", "A Seebeck coefficient is also null where the Fermi level would lie over 0.5 eV beyond the gap, which wasn't calculated.", "The remaining notes are on the crystal's structure and ground state.", "The crystal's relaxation began in space group P2_1 with 12 atoms in the primitive cell, and ended within 0.03 Å of the higher symmetry of space group C222_1.", "The crystal lies 9 meV per atom above another structure of this formula, a measured one (COD 9005017) in space group P3_221."]}, "run_times": {"this_property": ["r²SCAN+SOC single point with band energies, 3 runs (12 atoms, 48 k-points): from 9 s (bands at 5 k-points) to 38 s (bands at 221 k-points) on 16 vCPUs (AMD EPYC), summing to 67 s.", "r²SCAN+SOC single point with band energies, 3 runs (12 atoms, 48 k-points, bands at 193 k-points): 27 to 75 s each on 16 vCPUs (Intel Xeon), summing to 2.4 min.", "BoltzTraP2, band interpolation and Boltzmann transport, 3 runs (12 atoms, 16 bands): from 34 s (451 irreducible k-points) to 51 s (853 irreducible k-points) on 4 vCPUs (AMD EPYC), summing to 2.1 min.", "BoltzTraP2, band interpolation and search for valleys (12 atoms, 16 bands, 280 irreducible k-points): 5 s on 4 vCPUs (Intel Xeon).", "Together these used 65 vCPU-minutes."]}}